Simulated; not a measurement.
{"material": "amorphous As₂₉Ge₂₇Te₄₄", "family": "selector and phase-change alloys", "design": {"base": "Te", "second": "As", "second_percent": 29, "third": "Ge", "third_percent": 27, "fourth": null, "fourth_percent": 0}, "nominal_atomic_percent": {"As": 29.0, "Ge": 27.0, "Te": 44.0}, "method": "A learned potential (a NEP) cooled 6 melts of about 100 atoms (starting temperature 1200 K) at 0.7 K/ps, under 0.3 GPa, and another, PET-MAD, annealed them. r²SCAN+rVV10 then relaxed each glass's atoms and volume at 0 K. The melts were cooled under a load, which was chosen to bring six trial glasses near their measured densities. So fast a quench leaves more disorder than a real glass has, and the composition may really crystallise or unmix. VASP then calculated the cells in r²SCAN+rVV10 at one k-point, without spin. A cell counts as relaxed if no force is over 0.15 eV/Å. A learned potential proposes how the ions follow a strain or a field, and directions in which it slides are pinned. That can leave one cell's modulus a fifth too high. The moduli are Voigt's averages, an upper bound. Neighbours are counted within 0.4 Å of the sum of their covalent radii but not across four-membered rings, and their means are over the atoms. The mean bond length averages each kind of bond's median. The formation energy is from the elements' crystals and molecules, whose runs had their own cutoff and k-meshes, with no correction. The electrons' responses are plain r²SCAN's. The spectrum is of independent electrons on a finer mesh, with the empty bands raised by HSE06's shift. Tauc's line is fitted where α is 100,000 to 400,000 per cm. The index is at 1550 nm, from that spectrum alone. The index leaves out the defects' absorption, below the Tauc gap or under 0.25 eV in r²SCAN. A nearly gapless cell's index can be a fifth from the others'.", "check_against_measurements": {"summary": "Against measurements on chalcogenide films and glasses, this method's mean error, and its root-mean-square error in a change, were: density 3% low and 4% (32 cases, and 1 with no value); Young's modulus 14% low and 20% (32 cases); index 7% high and 11% (18 cases); dielectric constant κ 4% high and 24% (8 cases, and 2 with no value); Tauc gap 22% low and 29% (27 cases). Over amorphous materials of all sorts, they were 1% high and 2% for 50 bond lengths, and 1% high and 13% for 53 coordination numbers. Between like materials the Tauc gap did no better than predicting no change. There were too few cases to judge dielectric constant κ. No formation energy or thermal conductivity was compared.", "properties": {"density": {"bar": "met", "least_change_taken_as_resolved": "10%"}, "Young's modulus": {"bar": "missed, with an error in a change of 20%, against a bar of 13% and 44% for predicting no change", "least_change_taken_as_resolved": "22%"}, "refractive index": {"bar": "missed, with an error in a change of 11%, against a bar of 3.5% and 22% for predicting no change", "least_change_taken_as_resolved": "13%"}, "mean bond length": {"bar": "missed, with an error in a change of 2.7% among films, against a bar of 2% and 22% for predicting no change", "least_change_taken_as_resolved": "4%"}, "mean coordination number": {"bar": "missed, with an error in a change of 13% (15% among films), against a bar of 10% and 69% for predicting no change", "least_change_taken_as_resolved": "17%"}}, "failed": {"Tauc gap, between like materials": "an error in a change of 29%, against a bar of 9% and 24% for predicting no change"}}, "remarks": ["Tauc's line is fitted to the cells' mean r²SCAN spectrum of independent electrons, raised by that much, where α is 100,000 to 400,000 cm⁻¹."], "density_g_per_cm3": {"mean": 5.23, "standard_error": 0.033, "cells": 6}, "youngs_modulus_gpa": {"mean": 24.411, "standard_error": 0.462, "cells": 6}, "refractive_index": {"mean": 4.349, "standard_error": 0.133, "cells": 4}, "static_dielectric_constant": {"mean": 22.204, "standard_error": 1.268, "cells": 4}, "tauc_gap_ev": {"mean": 0.602, "standard_error": 0.045, "cells": 4}, "mean_coordination": {"mean": 2.84, "standard_error": 0.014, "cells": 6}, "mean_bond_length_angstrom": {"mean": 2.601, "standard_error": 0.005, "cells": 6}, "formation_energy_ev_per_atom": {"mean": 0.071, "standard_error": 0.002, "cells": 6}, "reuss_lower_bound_on_youngs_modulus_gpa": 22.411, "neighbours": {"As": {"As": {"number": 1.322, "median_distance_angstrom": 2.492}, "Ge": {"number": 0.937, "median_distance_angstrom": 2.49}, "Te": {"number": 0.776, "median_distance_angstrom": 2.641}}, "Ge": {"As": {"number": 1.006, "median_distance_angstrom": 2.49}, "Ge": {"number": 0.21, "median_distance_angstrom": 2.525}, "Te": {"number": 2.475, "median_distance_angstrom": 2.656}}, "Te": {"As": {"number": 0.511, "median_distance_angstrom": 2.641}, "Ge": {"number": 1.519, "median_distance_angstrom": 2.656}, "Te": {"number": 0.159, "median_distance_angstrom": 2.825}}}, "spectrum": {"note": "Near and below the gap it includes the defect states that so fast a quench leaves.", "photon_energy_ev": [0.1, 0.6, 1.1, 1.6, 2.1, 2.6, 3.1, 3.6], "epsilon_2": [0.0, 0.318, 5.991, 10.419, 12.909, 14.136, 14.314, 14.173]}, "notes_on_the_results": {"remarks": ["HSE06's highest filled and lowest empty levels at Γ, which may be a defect's, lie 0.86, 0.65, 0.75, 0.97 eV apart in the cells. It puts the six levels on each side of the gap 0.32 eV further apart, on average, than r²SCAN does.", "The cells' own indices are 4.575, 4.552, 4.245, 4.009, and those cells' mean density is 5.242 g/cm³.", "These cells' mean spectrum absorbs at the index's wavelength (α is about 20,000 cm⁻¹), so that figure is the real part."]}, "run_times": ["melt and quench on a learned NEP in LAMMPS, and an anneal on PET-MAD-S 1.6, 6 runs (97 to 103 atoms): 1,050 to 1,149 s each on 4 vCPUs (AMD EPYC).", "r²SCAN+rVV10 relaxation in VASP, 6 runs (97 to 103 atoms): 511 to 1,363 s each on 16 vCPUs (AMD EPYC).", "r²SCAN response to a field in VASP, 4 runs (97 to 103 atoms): 2,114 to 4,054 s each on 16 vCPUs (AMD EPYC).", "r²SCAN+rVV10 force constants in VASP, 4 runs (97 to 103 atoms): 483 to 816 s each on 16 vCPUs (AMD EPYC, Intel Xeon).", "r²SCAN+rVV10 elastic constants in VASP, 6 runs (97 to 103 atoms): 776 to 1,310 s each on 16 vCPUs (AMD EPYC, Intel Xeon).", "HSE06 levels in VASP, 4 runs (97 to 103 atoms): 196 to 278 s each on 16 vCPUs (AMD EPYC).", "r²SCAN optical spectrum in VASP, 4 runs (97 to 103 atoms): 390 to 652 s each on 16 vCPUs (AMD EPYC, Intel Xeon)."]}